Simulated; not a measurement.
{"formula": "TiSnGeO6", "space_group": "P-31c", "property": "Seebeck coefficient against doping and temperature", "of": {"carriers": "holes"}, "method": {"name": "Boltzmann equation at a constant relaxation time, on r²SCAN's bands with spin–orbit coupling", "program": "The DFT code and BoltzTraP2 26.3.1", "known_error": "In our only tests with gaps over 1 eV in r²SCAN, on three oxides and TiCoSb, whose gaps reach 2.2 eV, it fell short of all 14 measured coefficients, typically by a third. Our checks add no k-points between the lines that a note describes, so a value can occasionally be off by several times what they show, above all where many bands cross near an edge, as in a supercell."}, "notes": ["Each mass is that of one parabolic band with as many holes and the same conductivity or Seebeck coefficient.", "The values without an axis are for grains of all orientations side by side.", "While one sign of carrier conducts, the coefficient depends on how the relaxation time changes with energy, and not on its length. The second set of values has scattering in proportion to the density of states, which in doped crystals missed measurements by more, nearly always falling short, and sometimes had the wrong sign.", "Doping only moves the Fermi level in the static crystal's bands, which is crude at 10²¹ per cm³. Phonon drag and polarons are left out, and whether the crystal can be so doped or so heated isn't calculated.", "The remaining notes are on the crystal's structure and ground state.", "The gap in r²SCAN is typically 20 to 30% too narrow, by our tests."], "caution": "Some of these results are doubtful; see the notes after them.", "structure": {"cell": {"a": 4.95, "c": 8.871}, "sites": [["Ti", "2c", "1/3", "2/3", 0.25], ["Sn", "2b", 0, 0, 0], ["Ge", "2d", "2/3", "1/3", 0.25], ["O", "12i", 0.0093, 0.3528, 0.6331]], "relaxed_in": "r²SCAN", "starting_structure": "a calculated one from the Alexandria database"}, "values": {"net_doping_per_cm3": [1e+18, 1e+19, 1e+20, 1e+21], "seebeck_coefficient_microvolt_per_K": {"300 K": [698, 500, 303, 125], "600 K": [810, 612, 415, 228], "900 K": [871, 672, 474, 281]}, "seebeck_coefficient_with_scattering_by_density_of_states_microvolt_per_K": {"300 K": [662, 464, 265, 65], "600 K": [744, 546, 348, 156], "900 K": [811, 612, 414, 223]}, "seebeck_coefficient_by_axis_microvolt_per_K": {"a": {"300 K": [745, 547, 350, 172], "600 K": [848, 649, 452, 259], "900 K": [892, 693, 495, 298]}, "c": {"300 K": [690, 491, 294, 113], "600 K": [799, 601, 404, 218], "900 K": [864, 665, 467, 275]}}, "conductivity_over_relaxation_time_1e18_per_ohm_m_s": {"300 K": [0.012, 0.12, 1.2, 9.5], "600 K": [0.0073, 0.073, 0.72, 6.5], "900 K": [0.0055, 0.055, 0.55, 5.2]}, "conductivity_over_relaxation_time_by_axis_1e18_per_ohm_m_s": {"a": {"300 K": [0.0028, 0.028, 0.28, 2.9], "600 K": [0.0025, 0.025, 0.25, 2.4], "900 K": [0.0021, 0.021, 0.21, 2.1]}, "c": {"300 K": [0.03, 0.3, 3.0, 23], "600 K": [0.017, 0.17, 1.7, 15], "900 K": [0.012, 0.12, 1.2, 11]}}, "fermi_level_below_the_valence_band_top_eV": {"300 K": [-0.16, -0.1, -0.04, 0.04], "600 K": [-0.38, -0.26, -0.14, -0.01], "900 K": [-0.63, -0.45, -0.27, -0.08]}, "conductivity_mass_in_electron_masses": {"300 K": [2.3, 2.4, 2.4, 3.0], "600 K": [3.9, 3.9, 3.9, 4.3], "900 K": [5.1, 5.1, 5.2, 5.4]}, "seebeck_mass_in_electron_masses": {"300 K": [4.9, 4.9, 4.8, 4.7], "600 K": [5.8, 5.8, 5.8, 6.1], "900 K": [6.2, 6.2, 6.2, 6.3]}, "highest_power_factor_over_relaxation_time_1e10_W_per_m_K2_s": {"300 K": 16, "600 K": 34, "900 K": 41}, "doping_at_that_power_factor_per_cm3": {"300 K": 5e+20, "600 K": 1e+21, "900 K": 1e+21}, "seebeck_coefficient_at_that_power_factor_microvolt_per_K": {"300 K": 169, "600 K": 228, "900 K": 281}, "gap_of_these_bands_eV": 2.92}, "ground_state": {"method": "r²SCAN", "program": "dft", "energy_above_hull_meV_per_atom": 63, "magnetic_order": "none"}, "notes_on_the_results": {"notes": ["The bands have a gap of 2.92 eV, against a gap of 2.92 eV without spin–orbit coupling.", "Within 0.3 eV of their top, the valence bands have maxima at Γ (one valley) and at Γ (one valley, shared by 2 bands, 0.11 eV lower).", "The sums count the calculated bands' states within 1.2 eV of the band edges, with BoltzTraP2's limit on the Fermi function's argument (fd._FD_XMAX) set to 60. For the second set, our script finds the mean squared velocity at each energy in bins of 0.005 meV, on up to eight randomly shifted k-meshes.", "BoltzTraP2 interpolated the bands from 448 k-points that symmetry leaves distinct, and misses further points near the edges by about 1 meV. The crystal's lattice planes lie up to 8.9 Å apart, so each k-point near a band edge was put on a line of 20 across the zone, at right angles to those planes. As a check, the sums were repeated with lines of half as many, and with a Fourier series that is smoother from one line to the next, each time with other random shifts. That changes the given tables of Seebeck coefficients and conductivities by 4% or less, with a coefficient's size taken as at least 86 μV/K and at most 500.", "The highest power factor is sought among the dopings of 10¹⁷ to 10²¹ per cm³ that give the coefficient the carriers' own sign, and leave the Fermi level within 0.5 eV of the gap. At 600 and 900 K it is still rising at one of those limits."]}, "run_times": {"this_property": ["r²SCAN+SOC single point with band energies, 2 runs (18 atoms, 75 k-points): 22 s (bands at 40 k-points) and 32 s (bands at 126 k-points) on 16 vCPUs (Intel Xeon).", "r²SCAN+SOC single point with band energies, 2 runs (18 atoms, 75 k-points, bands at 164 k-points): 55 s to 1.7 min each on 16 vCPUs (Intel Xeon).", "BoltzTraP2, band interpolation and Boltzmann transport, 3 runs (18 atoms, 17 bands): from 35 s (228 irreducible k-points) to 48 s (448 irreducible k-points) on 4 vCPUs (AMD EPYC), summing to 2.1 min.", "BoltzTraP2, band interpolation and search for valleys (18 atoms, 17 bands, 126 irreducible k-points): 2 s on 4 vCPUs (Intel Xeon).", "Together these used 64 vCPU-minutes."]}}